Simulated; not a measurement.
{"formula": "(NH4)2NaCrF6", "space_group": "Fm-3m", "property": "magnetic ground state among collinear orders", "method": {"name": "r²SCAN+U (U = 1 eV on Cr)", "program": "dft", "known_error": "On oxides and halides with a U in our tests, it told rightly whether a magnet has a net moment or is an antiferromagnet in 158 of 184, missed measured ordered moments by 0.3 μB on average, and gave an order to 10 of 11 that really have none. Its competing phases and elements may have used one too. Put on one zero, their energies agreed within 0.13 meV per atom in nine of ten, but about one magnetic run in fifty ended in another state."}, "notes": ["The moments are spins alone, and a site's is that within a sphere whose radius is about 0.4 of its atom's shortest bond.", "In our tests on five chlorides and bromides, the gap in r²SCAN with a U was up to 1.5 eV too narrow. We have tested no fluoride, whose gap may be several eV too narrow."], "caution": "Some of these results are doubtful; see the notes after them.", "values": {"magnetic_order": "ferromagnetic", "kind_of_order_is_decided_in_this_method": false, "net_moment_μB_per_formula_unit": 3.0, "magnetisation_T": 0.23, "site_moments_μB": {"Cr": 2.39}, "list_of_orders": [{"order": "spins opposed in 2/3 of the Cr–Cr pairs at 5.99 Å", "energy_meV_per_magnetic_atom": -0.2}, {"order": "spins opposed in half of the Cr–Cr pairs at 5.99 Å", "energy_meV_per_magnetic_atom": -0.1}, {"order": "parallel spins", "energy_meV_per_magnetic_atom": 0}, {"order": "no moments", "energy_meV_per_magnetic_atom": 3833}]}, "structure": {"cell": {"a": 8.476}, "sites": [["Na", "4a", 0, 0, 0], ["Cr", "4b", 0.5, 0.5, 0.5], ["N", "8c", 0.25, 0.25, 0.25], ["H", "32f", 0.3195, 0.3195, 0.3195], ["F", "24e", 0.2744, 0, 0]], "relaxed_in": "r²SCAN+U (U = 1 eV on Cr)", "starting_structure": "a calculated one from the Materials Project"}, "ground_state": {"method": "r²SCAN+U", "program": "dft", "energy_above_hull_meV_per_atom": 0}, "notes_on_the_results": {"notes": ["By their coarse meshes of k-points, the list's energies can be several meV off.", "The lowest orders that were compared lie within 1 meV per magnetic atom of each other, so in this method the crystal would order only below about 10 K, if at all, unless other pairs of spins couple more strongly.", "The magnetic order is undecided, since the lowest states are too close to rank with confidence. One of them has opposed spins and no net moment, and the values are for another.", "No state is clearly lower than this one, of those found from four collinear starts. The list's distances and energies, per Cr, are from rougher runs with fewer k-points, on the structure relaxed from parallel spins. With the full k-points, and relaxed only where that promised a gain, the best other state lies 0.2 meV per Cr lower. That is so slight that parallel spins are shown by convention. The gap depends on the order: in r²SCAN+U and on the same k-points, another state, with opposed spins and no net moment, has a gap that is 0.07 eV wider. In the rougher runs, an opposed order at −0.1 meV per Cr has a gap in r²SCAN+U that is 0.14 eV wider than parallel spins'. In the list, the state at +3833 is a metal."]}}